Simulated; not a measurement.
{"formula": "Sr2HgO2At2", "space_group": "C2/m", "property": "spin–orbit splittings at the band edges", "method": {"name": "r²SCAN with spin–orbit coupling", "program": "dft", "known_error": "In our tests on 11 semiconductors with no atom heavier than tellurium, r²SCAN's split-off energies were typically 5% under the measured ones (in Carrier and Wei, arXiv:cond-mat/0403409), while its gaps are usually too narrow, and its spin splittings have had only one test against measurement (Sakano et al., arXiv:1205.3005)."}, "notes": ["The bands, and so the gap, were made self-consistent with spin–orbit coupling, with no atom moved.", "The crystal has an inversion, which with time reversal keeps every level twofold, so no band's spins are split.", "Coordinates of k are in the reciprocal axes of the conventional cell.", "The remaining notes are on the crystal's structure and ground state.", "Nearly all the compounds of At from which the hull is built are copies of like elements' compounds, so a missing competing phase is likelier than usual.", "Spin–orbit coupling, left out unless a result names it, is strong in At. In our r²SCAN tests it raised four astatides' formation energies by 0.2 eV per At atom, lowered KAtF₄'s by as much, and narrowed the astatides' gaps by up to 0.9 eV.", "The gap in r²SCAN+rVV10 is typically 20 to 30% too narrow, by our tests.", "With spin–orbit coupling a gap in r²SCAN+rVV10 is usually too narrow, so it needn't be nearer the real one than the gap without."], "values": {"r²SCAN_gap_without_the_coupling_eV": 2.49, "r²SCAN_gap_with_the_coupling_eV": 1.84, "valence_top_at": "zone-boundary point k = (1, 0, 0)", "conduction_bottom_at": "Γ", "valence_spin_splitting_meV": 0, "valence_spin_splitting_coefficient_α_eV_Å": 0, "conduction_spin_splitting_meV": 0, "conduction_spin_splitting_coefficient_α_eV_Å": 0}, "structure": {"cell": {"a": 12.215, "b": 4.249, "c": 8.741, "beta": 123.48}, "sites": [["Sr", "4i", 0.2023, 0, 0.7942], ["Hg", "2a", 0, 0, 0], ["O", "4i", 0.1871, 0, 0.0644], ["At", "4i", 0.4221, 0, 0.6396]], "relaxed_in": "r²SCAN+rVV10", "starting_structure": "a guess, made by putting other elements into another crystal's structure, with its cell estimated from like compounds, by learned potentials and a fit to DFT's volumes"}, "ground_state": {"method": "r²SCAN+rVV10", "program": "dft", "energy_above_hull_meV_per_atom": 0, "magnetic_order": "none"}, "notes_on_the_results": {"notes": ["Without the coupling, neither edge is a threefold level that lies clear of the other bands, so no split-off energy is given."]}, "run_times": {"this_property": ["r²SCAN single point, 2 runs (7 atoms): 8 s (60 k-points) and 18 s (200 k-points) on 4 vCPUs (Intel Xeon).", "r²SCAN single point with band energies, 2 runs (7 atoms, 60 k-points): 9 s (bands at 19 k-points) and 22 s (bands at 105 k-points) on 4 vCPUs (Intel Xeon).", "r²SCAN+SOC single point with band energies (7 atoms, 60 k-points, with a search for the band edges over many further k-points): 2.0 min on 16 vCPUs (Intel Xeon).", "Together these used 36 vCPU-minutes."]}}